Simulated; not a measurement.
{"formula": "MgAl2O4", "space_group": "Fd-3m", "property": "the optical frequencies, with the atoms that move in each", "method": {"name": "lattice dynamics at Γ, starting from the crystal as relaxed in r²SCAN+D3", "program": "our DFT code", "run_in": "r²SCAN+D3", "as_run": ["Our DFT code calculated the vibrations at Γ by perturbation theory in r²SCAN+D3, for the relaxed crystal."], "in_general": "The harmonic frequencies at the zone centre of the primitive cell are calculated in the ground state's own method and magnetic order, for a metal or an insulator. They leave out the longitudinal shift, anharmonicity and the rest of the zone, so they can't show that a crystal is stable. Against 15 or more crystals' measurements, r²SCAN's and HSE06's highest frequency was typically 2 or 3% off, more if soft. Our DFT code gives the force constants, or VASP the forces on displaced atoms, from which our own scripts take them. The scripts impose the crystal's symmetry and the acoustic sum rule, and find the modes."}, "notes": ["Our DFT code calculated the vibrations at Γ by perturbation theory in r²SCAN+D3, for the relaxed crystal."], "values": {"lowest_optical_vibration_at_Γ_in_cm⁻¹": 266, "highest_vibration_at_Γ_without_the_longitudinal_shift_in_cm⁻¹": 778}, "structure": {"origin_choice": 2, "cell": {"a": 8.059}, "sites": [["Mg", "8a", 0.125, 0.125, 0.125], ["Al", "16d", 0.5, 0.5, 0.5], ["O", "32e", 0.2635, 0.2635, 0.2635]], "relaxed_in": "r²SCAN+D3", "starting_structure": "a measured one from the Crystallography Open Database"}, "notes_on_the_results": {"notes": ["Optical vibrations at Γ in cm⁻¹, each with the element that has the largest share of its kinetic energy: 266 (×3, 79% Al), 311 (×3, 51% Mg), 317 (×3, 70% Mg), 350 (×3, 100% O), 401 (×2, 100% Al), 414 (×2, 100% O), 467 (×3, 79% O), 486 (×3, 52% Al), 568 (×3, 77% O), 589 (×3, 48% Al), 610 (×2, 100% O), 669 (99% Al), 679 (×3, 93% O), 685 (×3, 62% O), 762 (99% O), 778 (100% O). In a polar crystal these are the transverse frequencies.", "Each element's frequency in cm⁻¹, if one of its atoms moved in every primitive cell, all in step, with the other atoms held, as a root mean square over sites and directions: Mg 409, Al 458 and O 534. The root mean square of all the frequencies at Γ, with the three acoustic ones as zero, is 497 cm⁻¹."]}, "run_times": {"this_calculation": ["Our DFT code, r²SCAN+D3 DFPT Γ-point phonons with their ground state (14 atoms, 4×4×4 k-mesh): 66 s on 4 vCPUs (Intel Xeon)."]}}